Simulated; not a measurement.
{"formula": "K3CdB5O10", "space_group": "P2_1/c", "property": "relaxed structure and ground state", "method": {"name": "rVV10", "program": "VASP 6.6.1", "in_general": "The crystal is relaxed with density functional theory in VASP, a plane-wave PAW code, using rVV10, a nonlocal van der Waals functional, with spin. DFT starts from a learned potential's guess (PET-MAD or PET-OMat) where that lies near the starting structure, and from the starting structure too where the guess goes far. A few collinear magnetic orders are tried wherever a moment survives, and the relaxation keeps the starting symmetry unless such an order lowers it. All this is at 0 K, for perfectly ordered crystals, without zero-point energy, spin–orbit coupling or a Hubbard U. VASP gives the energies, forces and stresses, and our own optimiser moves the atoms and the cell, with the stress corrected for the finite cutoff."}, "values": {"volume_Å3_per_atom": 13.58, "density_g_per_cm3": 2.85, "formation_energy_eV_per_atom": -2.356, "band_gap_eV": 3.6, "least_direct_gap_eV": 3.66, "magnetic_order": "none"}, "structure": {"cell": {"a": 7.527, "b": 18.827, "c": 8.431, "beta": 120.23}, "sites": [["K", "4e", 0.1013, 0.0766, 0.1336], ["K", "4e", 0.1284, 0.0638, 0.6951], ["K", "4e", 0.3119, 0.7483, 0.078], ["Cd", "4e", 0.4156, 0.5879, 0.3652], ["B", "4e", 0.0195, 0.1858, 0.3432], ["B", "4e", 0.268, 0.2166, -0.0135], ["B", "4e", 0.3554, 0.5719, 0.9856], ["B", "4e", 0.3766, 0.5654, 0.7024], ["B", "4e", 0.3967, 0.1548, 0.5498], ["O", "4e", 0.062, 0.2409, 0.8832], ["O", "4e", 0.1654, 0.667, 0.2935], ["O", "4e", 0.175, 0.1368, 0.4456], ["O", "4e", 0.2732, 0.5452, 0.0824], ["O", "4e", 0.2791, 0.5461, 0.8033], ["O", "4e", 0.326, 0.5279, 0.5474], ["O", "4e", 0.2961, 0.1459, 0.0004], ["O", "4e", 0.4255, 0.2332, 0.564], ["O", "4e", 0.5032, 0.6251, 0.0504], ["O", "4e", 0.5103, 0.6228, 0.7626]], "relaxed_in": "rVV10", "starting_structure": "a measured one from the Crystallography Open Database", "before_relaxation": {"space_group": "P2_1/c", "cell": {"a": 7.671, "b": 19.177, "c": 8.287, "beta": 120.98}, "sites": [["K", "4e", 0.1346, 0.0781, 0.1411], ["K", "4e", 0.1557, 0.0655, 0.7015], ["K", "4e", 0.2741, 0.7474, 0.0544], ["Cd", "4e", 0.3726, 0.5973, 0.3479], ["B", "4e", 0.0626, 0.1896, 0.3656], ["B", "4e", 0.309, 0.2165, 0.0004], ["B", "4e", 0.3367, 0.5742, 0.9767], ["B", "4e", 0.3502, 0.5694, 0.6865], ["B", "4e", 0.4313, 0.1584, 0.5632], ["O", "4e", 0.108, 0.2398, 0.8995], ["O", "4e", 0.1278, 0.6717, 0.2573], ["O", "4e", 0.213, 0.1415, 0.4584], ["O", "4e", 0.2631, 0.5475, 0.0768], ["O", "4e", 0.2666, 0.5473, 0.794], ["O", "4e", 0.2968, 0.5353, 0.5273], ["O", "4e", 0.3392, 0.1478, 0.0156], ["O", "4e", 0.4624, 0.2343, 0.5782], ["O", "4e", 0.4744, 0.6282, 0.0375], ["O", "4e", 0.4754, 0.6268, 0.7457]]}}, "measured": ["Measured at an unlisted temperature: a = 7.671 Å, b = 19.177 Å, c = 8.287 Å and β = 120.98° (Yu et al., Journal of Solid State Chemistry, 2011; COD 1563216). The relaxed volume is 1.2% smaller. In the measured cell, the relaxed fractional coordinates put the farthest atom 0.34 Å from its measured place."], "notes_on_the_results": {"notes": ["Relaxed K₃CdB₅O₁₀: space group P2_1/c, 76 atoms in the primitive cell, 13.58 Å³ per atom, 2.85 g/cm³", "Neighbours: K1 and K3 have 8 O (7 at 2.60 to 3.00 and 1 at 3.39 to 3.47 Å) [more O from 3.67 Å]. K2 has 7 O at 2.68 to 3.09 Å [1 more O at 3.61 Å]. Cd has 5 O (4 at 2.17 to 2.27 and 1 at 2.76 Å) [CdO₅ trigonal bipyramid; 2 more O at 3.12 Å]. B1, B2, B3 and B4 have 3 O at 1.33 to 1.43 Å. B5 has 4 O (1 at 1.48, 2 at 1.49 and 1 at 1.50 Å). O1 has 2 B at 1.42 Å (120° apart) and 2 K at 3.00 and 3.47 Å. O2 has 1 B at 1.33 Å, 1 Cd at 2.23 Å (B–O–Cd 142°) and 3 K (1 at 2.62, 1 at 2.92 and 1 at 2.98 Å). O3, O8, O9 and O10 have 2 B at 1.39 to 1.50 Å (124 to 125° apart) and 2 K at 2.65 to 2.97 Å. O4 and O7 have 1 B at 1.34 Å, 1 Cd at 2.17 to 2.21 Å (B–O–Cd 113 to 128°) and 2 K at 2.60 to 2.76 Å. O5 has 2 B at 1.42 and 1.43 Å (121° apart) and 3 K (1 at 2.69, 1 at 3.09 and 1 at 3.39 Å). O6 has 1 B at 1.36 Å, 2 Cd at 2.27 and 2.76 Å and 3 K (1 at 2.91, 1 at 2.93 and 1 at 3.09 Å). The shortest K–B distance is 2.97 Å, Cd–B 3.01 Å, K–Cd 3.43 Å, K–K 3.50 Å and Cd–Cd 3.85 Å.", "Formation energy: −2.356 eV per atom, from bcc K (space group Im-3m), hcp Cd (space group P6_3/mmc), α-rhombohedral B (space group R-3m) and O₂ molecules.", "Magnetism: no moments survive from a start with parallel spins.", "Band gap (rVV10): 3.60 eV, indirect, from a point near k = (0.33, 0, −0.33) to Γ. The least direct gap is 3.66 eV, at Γ. Here k is in the reciprocal axes of the conventional cell."]}, "run_times": {"this_calculation": ["The learned potential PET-MAD, first guess at the structure, which DFT may not use (76 atoms): 24 s on 4 vCPUs (Intel Xeon).", "VASP, rVV10 single point, 2 runs (76 atoms): 23 min (9 k-points, spin-polarised, light settings) and 26 min (24 k-points) on 32 vCPUs (AMD EPYC).", "The learned potential PET-OMat, finite-difference Hessian to precondition DFT's relaxation (76 atoms): 23 s on 4 vCPUs (Intel Xeon).", "VASP, rVV10 relaxation (76 atoms, 9 k-points, 8 steps): 57 min on 32 vCPUs (Intel Xeon).", "VASP, rVV10 single point with band energies (76 atoms, 10 k-points, bands at 58 k-points): 55 min on 32 vCPUs (AMD EPYC).", "Together these used 86 vCPU-hours."]}}